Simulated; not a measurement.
{"formula": "CaSeO4", "space_group": "Cmcm", "property": "spin–orbit splittings at the band edges", "method": {"name": "r²SCAN with spin–orbit coupling", "program": "dft", "known_error": "In our tests on 11 semiconductors with no atom heavier than tellurium, r²SCAN's split-off energies were typically 5% under the measured ones (in Carrier and Wei, arXiv:cond-mat/0403409), while its gaps are usually too narrow, and its spin splittings have had only one test against measurement (Sakano et al., arXiv:1205.3005)."}, "notes": ["The bands, and so the gap, were made self-consistent with spin–orbit coupling, with no atom moved.", "The crystal has an inversion, which with time reversal keeps every level twofold, so no band's spins are split.", "Coordinates of k are in the reciprocal axes of the conventional cell.", "The remaining notes are on the crystal's structure and ground state.", "The gap in r²SCAN is typically 20 to 30% too narrow, by our tests."], "values": {"r²SCAN_gap_without_the_coupling_eV": 4.61, "r²SCAN_gap_with_the_coupling_eV": 4.61, "valence_top_at": "zone-boundary point k = (1, 0, 0)", "conduction_bottom_at": "Γ", "valence_spin_splitting_meV": 0, "valence_spin_splitting_coefficient_α_eV_Å": 0, "conduction_spin_splitting_meV": 0, "conduction_spin_splitting_coefficient_α_eV_Å": 0}, "structure": {"cell": {"a": 7.233, "b": 6.424, "c": 7.197}, "sites": [["Ca", "4c", 0, 0.1376, 0.25], ["Se", "4c", 0, 0.6446, 0.25], ["O", "8f", 0, 0.1971, 0.5706], ["O", "8g", 0.1817, 0.491, 0.25]], "relaxed_in": "r²SCAN", "starting_structure": "a calculated one from the Open Quantum Materials Database"}, "ground_state": {"method": "r²SCAN", "program": "dft", "energy_above_hull_meV_per_atom": 0, "magnetic_order": "none"}, "notes_on_the_results": {"notes": ["Without the coupling, neither edge is a threefold level that lies clear of the other bands, so no split-off energy is given."]}, "run_times": {"this_property": ["r²SCAN+SOC single point with band energies (12 atoms, 72 k-points, with a search for the band edges over many further k-points): 10 s on 16 vCPUs (AMD EPYC)."]}}